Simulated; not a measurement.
{"formula": "Y6RhBi2", "space_group": "P-62m", "property": "orbital make-up of the electronic states", "method": {"name": "r²SCAN+rVV10, with Löwdin's projections of the states", "program": "our DFT code", "known_error": "In our tests on 61 crystals, our DFT code and VASP agreed within 0.05 eV on a centre and 1 point on a share nine times in ten, but another choice of orbitals often changes a share by 10 to 60% of itself, and typically moves a centre by 0.1 eV, or by 0.3 for an early metal's d and 0.7 for a metal's p."}, "notes": ["Our DFT code projects the states on free atoms' orbitals, made orthogonal by Löwdin's method, and our own script averages over energy, so counts and shares are approximate.", "A shell's centre is the mean energy of the middle 80% of its filled states, over all its element's atoms, and its marks are the means around their 10% and 90% points. Its count includes its share of the bonds, so a formally empty shell has one too.", "Energies are from the Fermi level, and states are counted down to −12 eV, or −17 for Y 4d, Bi 6s and Bi 6p. A shell may have gaps between its marks, so its centre is a mean and needn't be a level. Weight in a distant band can pull a mark far out, and the centre too.", "Densities of states are of both spins, and are converged to about 5%, except beside narrow peaks and in dips. Those at the Fermi level are averaged over about 0.1 eV, so beside a steep edge they take in its tail.", "The rest of the states lies in shells that aren't named, such as most elements' outer s, or in no orbital, as between the atoms. Most metals' empty p shells aren't projected on, so their neighbours' counts and shares take in part of that weight.", "The d shell of Y is wide enough to take in part of the neighbours' states, so its weight in the filled states and at the Fermi level can be too high.", "These states are calculated without spin–orbit coupling, which would split Bi 6p.", "The remaining notes are on the crystal's structure and ground state.", "r²SCAN+rVV10 can give a metal moments that are too large, or that the real one lacks, and can choose the wrong order."], "structure": {"cell": {"a": 8.374, "c": 4.142}, "sites": [["Y", "3f", 0.3993, 0, 0], ["Y", "3g", 0.7617, 0, 0.5], ["Rh", "1a", 0, 0, 0], ["Bi", "2d", "1/3", "2/3", 0.5]], "relaxed_in": "r²SCAN+rVV10", "starting_structure": "a calculated one, made by putting other elements into a structure from the Materials Project or the Crystallography Open Database and relaxing it with the learned potential PET-OMat"}, "values": {"filled_shells": {"Y 4d": {"electrons_per_atom": 2.0, "centre_eV": -1.82, "lower_mark_eV": -4.6, "upper_mark_eV": -0.4}, "Rh 4d": {"electrons_per_atom": 8.3, "centre_eV": -2.59, "lower_mark_eV": -3.1, "upper_mark_eV": -2.0}, "Bi 6s": {"electrons_per_atom": 1.6, "centre_eV": -11.46, "lower_mark_eV": -11.8, "upper_mark_eV": -10.3}, "Bi 6p": {"electrons_per_atom": 3.8, "centre_eV": -3.1, "lower_mark_eV": -4.3, "upper_mark_eV": -1.4}}, "states_at_the_fermi_level_per_eV_per_atom": 0.51, "mean_states_per_eV_per_atom_in_ranges_from_the_fermi_level": {"−1.5 to 0 eV": 0.68, "−0.3 to 0 eV": 0.41, "0 to 0.3 eV": 0.79, "0 to 1.5 eV": 0.88}, "shares_at_the_fermi_level_percent": {"Y 4d": 80, "Rh 4d": 4, "Bi 6p": 3, "Bi 6s": 1, "the rest": 12}, "states_at_the_fermi_level_per_eV_per_atom_of_its_element": {"Y 4d": 0.61, "Rh 4d": 0.19, "Bi 6s": 0.013, "Bi 6p": 0.071}}, "ground_state": {"method": "r²SCAN+rVV10", "program": "our DFT code", "energy_above_hull_meV_per_atom": 6, "magnetic_order": "ferromagnetic"}, "notes_on_the_results": {"notes": ["Within 1.5 eV of the Fermi level the density of states, per eV and atom and averaged over about 0.1 eV, is highest (1.18) at +0.40 eV. Within 1.5 eV of the Fermi level it is lowest (0.39) at −0.15 eV."]}, "run_times": {"this_property": ["Our DFT code, r²SCAN+rVV10 single point with density of states (9 atoms, 225 k-points, 1,296-point k-mesh for the density of states, spin-polarised): 62 s on 16 vCPUs (AMD EPYC)."]}}